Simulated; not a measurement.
{"formula": "NbTeS4", "space_group": "P-1", "property": "relaxed structure and formation energy", "method": {"name": "r²SCAN+rVV10", "program": "dft", "known_error": "On layered crystals in our tests, it missed measured formation enthalpies by 0.08 eV per atom and volumes by 1.9% on average. Its competing phases and elements may have used any of our builds. Put on one zero, their energies agreed within 0.13 meV per atom in nine of ten, but about one magnetic run in fifty ended in another state."}, "notes": ["The values with spin–orbit coupling rest on a further run, with no atom moved. All the others leave it out.", "The hull is built from a list of measured and predicted phases of these elements, in the same method. Most of those were relaxed by a learned potential and then loosely by DFT, which in a few left the potential's cell as it was.", "In our tests the cohesive energies of 22 transition metals missed by 0.4 eV per atom on average, and a compound carries its elements' errors in proportion.", "A label such as S1 counts that element's sites, in the structure's order.", "The formation energy is relative to bcc Nb, trigonal Te and orthorhombic S₈.", "Our list of phases has no other structure of this formula, so none was compared."], "caution": "Some of these results are doubtful; see the notes after them.", "structure": {"cell": {"a": 6.283, "b": 6.405, "c": 8.461, "alpha": 103.22, "beta": 116.81, "gamma": 95.66}, "sites": [["Nb", "2i", 0.2224, 0.4994, 0.5], ["Te", "2i", 0.305, 0.8203, 0.956], ["S", "2i", 0.1452, 0.4172, 0.7544], ["S", "2i", 0.1206, 0.8481, 0.6401], ["S", "2i", 0.3284, 0.4001, 0.2348], ["S", "2i", 0.4524, 0.7266, 0.3848]], "relaxed_in": "r²SCAN+rVV10", "before_relaxation": {"source": "a calculated one from the Alexandria database", "space_group": "P-1", "cell": {"a": 6.382, "b": 7.517, "c": 8.009, "alpha": 102.42, "beta": 111.16, "gamma": 104.54}, "sites": [["Nb", "2i", 0.2218, 0.4994, 0.4998], ["Te", "2i", 0.294, 0.8296, 0.9552], ["S", "2i", 0.1102, 0.4611, 0.77], ["S", "2i", 0.1469, 0.8143, 0.6187], ["S", "2i", 0.3413, 0.372, 0.2319], ["S", "2i", 0.4813, 0.6683, 0.3519]]}}, "values": {"formation_energy_eV_per_atom": -0.568, "energy_above_hull_meV_per_atom": 80, "cohesive_energy_eV_per_atom": 4.17, "band_gap_eV": 0.49, "gap_is_direct": false, "least_direct_gap_eV": 0.63, "density_g_per_cm3": 4.02, "volume_Å3_per_atom": 23.98, "magnetic_order": "none", "formation_energy_with_spin_orbit_eV_per_atom": -0.568, "band_gap_with_spin_orbit_eV": 0.5, "least_direct_gap_with_spin_orbit_eV": 0.64, "dimensions_of_bonding": 2, "is_polar": false, "nearest_neighbours_Å": {"S–S": 2.04, "Te–S": 2.45, "Nb–S": 2.56}, "neighbours": {"Nb": "8 S (4 at 2.56 and 4 at 2.58 Å) and 1 Nb at 2.80 Å", "Te": "2 S at 2.45 and 2.55 Å (77° apart) and 1 Te at 2.88 Å", "S1": "1 Te at 2.55 Å and 2 Nb at 2.56 Å", "S2": "1 Te at 2.45 Å and 2 Nb at 2.56 Å", "S3": "1 S at 2.04 Å and 2 Nb at 2.58 Å", "S4": "1 S at 2.04 Å and 2 Nb at 2.58 Å"}, "lowest_mixture_of_other_formulas": [{"formula": "NbS3", "space_group": "P2_1/m", "share_of_atoms": 0.667, "formation_energy_eV_per_atom": -0.973, "structure_is_from": "the Materials Project"}, {"formula": "S", "share_of_atoms": 0.167}, {"formula": "Te", "share_of_atoms": 0.167}], "energy_above_that_mixture_meV_per_atom": 80}, "notes_on_the_results": {"notes": ["DFT reaches this structure both by itself and after a learned potential has taken the relaxation's first steps. No distortion of lower symmetry was looked for, except any that an order of spins or orbitals brings, so the crystal may be unstable against one.", "With a gap as narrow as this crystal's, r²SCAN+rVV10 can put the wrong valley lowest, as it does in Ge.", "The crystal's relaxation moved far from the starting structure.", "Through its 8 S, Nb shares faces with 2 Nb. That count leaves out Te.", "The strongest bonds, judged by their lengths, form layers, and the shortest contact between those is S–S at 3.34 Å.", "No moments survive from a start with parallel spins.", "The band gap is indirect, from a point near k = (0.46, −0.19, 0.05) to the zone-boundary point k = (0, 0.5, 0). The least direct gap lies at the zone-boundary point k = (0.5, 0.5, −0.5). Here k is in the reciprocal axes of the conventional cell.", "In r²SCAN+rVV10, a gap as narrow as this crystal's is often half the real one, or less."]}, "run_times": {"relaxation_and_ground_state": ["The learned potential PET-MAD, first guess at the structure, which DFT may not use (12 atoms): 15 s on 4 vCPUs (AMD EPYC).", "r²SCAN+rVV10 single point, 4 runs (12 atoms): from 6 s to 10 s (both of those: 36 k-points, spin-polarised) on 16 vCPUs (AMD EPYC), summing to 34 s.", "r²SCAN+rVV10 single point (12 atoms, 48 k-points): 9 s on 4 vCPUs (AMD EPYC).", "r²SCAN+rVV10 relaxation, 5 runs (12 atoms): from 10 s (75 k-points, 4 steps) to 38 s (120 k-points, 16 steps) on 16 vCPUs (AMD EPYC), summing to 89 s.", "r²SCAN+rVV10 single point with band energies, 3 runs (12 atoms, 96 k-points): from 9 s (bands at 59 k-points) to 13 s (bands at 294 k-points) on 16 vCPUs (AMD EPYC), summing to 32 s.", "r²SCAN+rVV10+SOC single point with band energies (12 atoms, 48 k-points, bands at 15 k-points): 16 s on 16 vCPUs (AMD EPYC).", "Together these used 47 vCPU-minutes."]}}